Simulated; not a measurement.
{"formula": "ScAlTeO6", "space_group": "P-31c", "property": "relaxed structure and formation energy", "method": {"name": "r²SCAN", "program": "dft", "known_error": "On oxides and halides in our tests, it missed measured formation enthalpies by 0.07 eV per atom and volumes by 1% on average. Its competing phases and elements may have used any of our builds. Put on one zero, their energies agreed within 0.13 meV per atom in nine of ten, but about one magnetic run in fifty ended in another state."}, "notes": ["A learned potential took the relaxation's first steps, and DFT finished it. No distortion of lower symmetry was looked for, except any that an order of spins or orbitals brings, so the crystal may be unstable against one.", "The values with spin–orbit coupling rest on a further run, with no atom moved. All the others leave it out.", "The hull is built from a list of measured and predicted phases of these elements, in the same method. Most of those were relaxed by a learned potential and then loosely by DFT, which in a few left the potential's cell as it was.", "In our tests the cohesive energies of 22 transition metals missed by 0.4 eV per atom on average, and a compound carries its elements' errors in proportion.", "Our list of phases has no other structure of this formula, so none was compared.", "The gap in r²SCAN is typically 20 to 30% too narrow, by our tests."], "structure": {"cell": {"a": 4.957, "c": 9.149}, "sites": [["Sc", "2b", 0, 0, 0], ["Al", "2c", "1/3", "2/3", 0.25], ["Te", "2d", "2/3", "1/3", 0.25], ["O", "12i", 0.0026, 0.355, 0.1361]], "relaxed_in": "r²SCAN", "before_relaxation": {"source": "a calculated one from the Alexandria database", "space_group": "P-31c", "cell": {"a": 5.01, "c": 9.246}, "sites": [["Sc", "2b", 0, 0, 0], ["Al", "2c", "1/3", "2/3", 0.25], ["Te", "2d", "2/3", "1/3", 0.25], ["O", "12i", 0.0038, 0.3554, 0.1358]]}}, "values": {"formation_energy_eV_per_atom": -2.514, "energy_above_hull_meV_per_atom": 24, "cohesive_energy_eV_per_atom": 5.51, "band_gap_eV": 4.0, "gap_is_direct": false, "least_direct_gap_eV": 4.1, "density_g_per_cm3": 5.04, "volume_Å3_per_atom": 10.82, "magnetic_order": "none", "formation_energy_with_spin_orbit_eV_per_atom": -2.507, "band_gap_with_spin_orbit_eV": 4.01, "least_direct_gap_with_spin_orbit_eV": 4.1, "dimensions_of_bonding": 3, "is_polar": false, "nearest_neighbours_Å": {"Al–O": 1.9, "Te–O": 1.92, "Sc–O": 2.15}, "neighbours": {"Sc": "6 O at 2.15 Å [ScO₆ octahedron]", "Al": "6 O at 1.90 Å [AlO₆ octahedron, angles 84 to 93°]", "Te": "6 O at 1.92 Å [TeO₆ octahedron, angles 83 to 93°]", "O": "1 Al at 1.90 Å, 1 Te at 1.92 Å and 1 Sc at 2.15 Å"}, "shortest_distances_of_other_pairs_Å": {"Sc–Al": 3.66}, "lowest_mixture_of_other_formulas": [{"formula": "Al2TeO6", "space_group": "P4_2/mnm", "share_of_atoms": 0.5, "formation_energy_eV_per_atom": -2.38, "structure_is_by_analogy": true}, {"formula": "Sc2TeO6", "space_group": "P321", "share_of_atoms": 0.5, "formation_energy_eV_per_atom": -2.696, "structure_is_from": "the Materials Project"}], "energy_above_that_mixture_meV_per_atom": 24}, "notes_on_the_results": {"notes": ["Through its 6 O, Sc shares corners with 6 Al and 6 Te. Through its 6 O, Al shares edges with 3 Te, and corners with 6 Sc. Through its 6 O, Te shares edges with 3 Al, and corners with 6 Sc.", "The formation energy is relative to hcp Sc (ferromagnetic in r²SCAN, unlike the real metal; the moments lower that metal by about 40 meV per Sc atom), fcc Al, trigonal Te and O₂ molecules.", "No moments survive from a start with parallel spins.", "The band gap is indirect, from a point near k = (0.19, 0.19, 0.04) to M. The least direct gap lies at a point near k = (0.45, 0, 0). Here k is in the reciprocal axes of the conventional cell."]}, "run_times": {"relaxation_and_ground_state": ["The learned potential PET-MAD, first guess at the structure, which DFT may not use (18 atoms): 13 s on 4 vCPUs (AMD EPYC).", "r²SCAN single point, 3 runs (18 atoms): from 6 s (48 k-points) to 13 s (256 k-points) on 4 vCPUs (AMD EPYC), summing to 30 s.", "r²SCAN relaxation (18 atoms, 75 k-points, 5 steps): 12 s on 4 vCPUs (AMD EPYC).", "r²SCAN single point with band energies, 3 runs (18 atoms, 75 k-points): from 8 s (bands at 8 k-points) to 11 s (bands at 55 k-points) on 4 vCPUs (AMD EPYC), summing to 28 s.", "r²SCAN+SOC single point with band energies (18 atoms, 48 k-points, bands at 11 k-points): 15 s on 16 vCPUs (AMD EPYC).", "Together these used 9.5 vCPU-minutes."]}}